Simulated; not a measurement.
{"formula": "Ba2CaPuO6", "space_group": "C2/m", "property": "band gap", "method": {"name": "HSE06, without phonons or spin–orbit coupling", "program": "dft", "known_error": "We have no test on such magnets, and in our tests on four magnetic dioxides of actinides HSE06 missed the measured gap by 0.3 eV on average."}, "notes": ["Whether the gap is direct is judged in the zone of the magnetic cell, which is twice as large as the crystal's primitive cell and folds its bands.", "Spin–orbit coupling, which is left out, splits a partly filled f shell, and may change this gap markedly.", "The remaining notes are on the crystal's structure and ground state.", "A partly filled 5f shell has several states in r²SCAN, and a calculation can end in one that is up to 0.1 eV per atom above the lowest, with another gap and another ranking of the magnetic orders. An order of the 5f electrons can distort a crystal far more here than it really does: in our tests it strained a cubic one by 3.5%.", "r²SCAN puts the filled 5f levels of plutonium too high and the empty ones too low, so the real gap may be much wider than r²SCAN's, as it was by 1.5 to 2 eV in our tests of three dioxides.", "r²SCAN can choose the wrong magnetic order, or give one to a crystal that really has none."], "caution": "The crystal's structure or ground state is in some doubt; see the notes after the results.", "values": {"band_gap_eV": 2.67, "gap_type": "indirect", "least_direct_gap_eV": 2.74, "band_gap_with_spin_orbit_eV": null}, "structure": {"cell": {"a": 10.582, "b": 6.065, "c": 6.167, "beta": 125.63}, "sites": [["Ba", "4i", 0.2508, 0, 0.7454], ["Ca", "2a", 0, 0, 0], ["Pu", "2d", 0, 0.5, 0.5], ["O", "4i", 0.2653, 0, 0.1966], ["O", "8j", 0.0388, 0.263, 0.3045]], "relaxed_in": "r²SCAN", "starting_structure": "a calculated one from the Alexandria database"}, "ground_state": {"method": "r²SCAN", "program": "dft", "energy_above_hull_meV_per_atom": 0, "band_gap_eV": 0.85, "band_gap_with_spin_orbit_eV": 1.41, "magnetic_order": "antiferromagnetic", "kind_of_order_is_decided_in_this_method": false}, "notes_on_the_results": {"notes": ["HSE06 with spin–orbit coupling isn't set up here for magnets. The change that the coupling makes in r²SCAN would leave a gap of 3.23 eV, but what it does to this partly filled shell there needn't hold in HSE06.", "The remaining notes are on the crystal's structure and ground state.", "The crystal's relaxation began in space group I4/m with 10 atoms in the primitive cell, and didn't keep that symmetry.", "The ground state's moments on plutonium are the spins alone, without the orbital moments that spin–orbit coupling brings. The real moments on plutonium, and their order, may be quite different, or they may vanish.", "The magnetic order is undecided, since the lowest states are too close to rank with confidence.", "The gap depends on the order: in r²SCAN and on the same k-points, another state, with a net moment of 2.0 μB per formula unit, has a gap that is 0.07 eV narrower.", "Spin–orbit coupling takes the ground state's largest spin moment from 2.04 to 0.03 μB."]}, "run_times": {"this_property": ["HSE06 single point with band energies, with its SCF unconverged (20 atoms, 24 k-points, bands at 5 k-points, spin-polarised): 2.7 min on 16 vCPUs (Intel Xeon).", "HSE06 single point with band energies, 2 runs (20 atoms, 24 k-points, bands at 5 k-points, spin-polarised): 21 to 28 min each on 16 vCPUs.", "PBEsol+U single point, 2 runs (20 atoms, 12 k-points, spin-polarised): 45 s to 4.2 min each on 4 vCPUs (Intel Xeon).", "PBEsol+U search for the lowest filling of the orbitals (20 atoms, 12 k-points, spin-polarised, light settings): 5.5 min on 4 vCPUs (Intel Xeon).", "Together these used 15 vCPU-hours."]}}